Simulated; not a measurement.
{"formula": "GdTi6Sn4", "space_group": "R-3m", "property": "magnetic moments under pressure", "method": {"name": "r²SCAN, from cells of slightly less and more volume with the shape and atoms relaxed, at 0 K", "program": "dft", "known_error": "In our tests of r²SCAN on three strongly magnetic metals, the net moment's fall with pressure was within 12% of the measured one in two of them, but three times too small in YFe₂, and in 29 crystals whose d ln m/d ln V was 1 or more, another meta-GGA found no magnetic order in half, and typically differed by a factor of two in the rest."}, "notes": ["The values leave out spin–orbit coupling.", "The remaining notes are on the crystal's structure and ground state.", "r²SCAN can give a metal moments that are too large, or that the real one lacks, and can choose the wrong order."], "caution": "The crystal's structure or ground state is in some doubt; see the notes after the results.", "values": {"log_moment_slope_with_log_volume": 0.55, "hydrostatic_bulk_modulus_GPa": 99.9}, "structure": {"cell": {"a": 5.816, "c": 22.916}, "sites": [["Gd", "3a", 0, 0, 0], ["Ti", "18h", 0.1606, 0.8394, 0.4379], ["Sn", "6c", 0, 0, 0.1292], ["Sn", "6c", 0, 0, 0.3319]], "relaxed_in": "r²SCAN", "starting_structure": "a calculated one from the Open Quantum Materials Database"}, "ground_state": {"method": "r²SCAN", "program": "dft", "energy_above_hull_meV_per_atom": 0, "magnetic_order": "ferrimagnetic", "kind_of_order_is_decided_in_this_method": false}, "notes_on_the_results": {"notes": ["With 2% less and more volume (steps of 0.02 in ln V), and the shape and atoms relaxed, in the same magnetic order, the pressure changes by +2.08 and −1.92 GPa, which is a bulk modulus of 99.9 GPa. Each 1% of volume changes a by 0.36% and c by 0.28%.", "The integral of the spin density's size, which is 1.35 μB per atom, changes by −1.13% when squeezed and by +1.07% when stretched, so d ln m/d ln V is 0.55. The net moment changes by +0.114 and −0.104 μB per formula unit.", "The remaining notes are on the crystal's structure and ground state.", "The magnetic order is undecided, since the lowest states are too close to rank with confidence.", "A further run with spin–orbit coupling ended with markedly other moments than the ground state's, which may or may not be the coupling's doing."]}, "run_times": {"this_property": ["r²SCAN relaxation in a fixed cell, 5 runs (11 atoms, 500 k-points, spin-polarised): from 25 s (2 steps) to 46 s (4 steps) on 16 vCPUs (AMD EPYC), summing to 2.6 min."]}}